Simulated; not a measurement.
{"subject": "A step of wet etching: the Ge–H bond of GeH(GeH₃)₂–H, attacked in water by NH₃, with 3 further water molecules", "context": "The cluster is a free molecule that stands for one site of germanium, with no lattice to hold it. The etchant is met in ammonia and the SC-1 clean. Clusters and etchants are crossed systematically, so this needn't be a workable etch, and one step's rate isn't a film's etch rate.", "cluster_smiles": "[GeH3][GeH:1]([GeH3])[H:2]", "etchant_smiles": "[NH3:3]", "numbered_atoms": "1 is the centre, 2 leaves it, and 3 or an atom like it attacks. Protons on N, O, S and halogens are free to move, so the names are of the starting forms.", "total_charge": 0, "method": {"search": "A learned potential (OrbMol-v2), with a correction for the solvent that we fitted to DFT, searched at random for the complexes, intermediates and saddles, with protons passing directly or by way of the other molecules. It kept only paths on which the named etchant breaks the named bond, though a water may bind the centre too, and which leave the cluster's other bonds whole. So an attack by another of the molecules, on another bond or on a capping group may be faster. Most of that search ran on a quicker network that we taught to copy the potential, which then refined the lowest. All structures are closed shells, so no path by way of radicals, or of the solid's own electrons and holes, was searched.", "structures_and_vibrations": "B3LYP-D4 in PySCF, in a C-PCM continuum of water with SMD's radii (but at least 2 Å for metals), then converged the lowest candidates, followed each saddle downhill to both its ends by relaxations in short steps, and gave the vibrations, by differences of its forces. Its basis is def2-SVP on H to F, and def2-TZVP on heavier atoms without the main groups' f functions, with diffuse functions on N, chalcogens and halogens. Every structure, vibration and energy here is from DFT or beyond. ", "energies": "Final energies are single points by PySCF, in the def2-TZVPD basis with density fitting, in SMD's continuum of water at 25 °C, with SMD18's radii for Br and I and at least 2 Å for each metal. Elements past Kr have def2's scalar-relativistic core potentials, and there is no other relativity, no spin–orbit coupling and no counterpoise correction. The second continuum is C-PCM, with 1.2 times the van der Waals radii (1.32 Å for H, and at least 2.4 Å for metals) and no surface tensions. The values in a vacuum are on the same structures. There most ions with two or more negative charges don't bind their last electrons, which only the basis holds in. CCSD(T) is a composite estimate of its basis limit in a vacuum, with ωB97M-V's solvation energy added: Hartree–Fock in quadruple zeta, MP2's correlation extrapolated from triple and quadruple zeta (both by PySCF), and Psi4's DLPNO-CCSD(T) less its local MP2 in triple zeta, with its normal cut-offs, but for a tight one on pairs and looser ones on triples. The bases are jun-cc-pV(n+d)Z for H, B to F and Al to Cl, cc-pwCVnZ for the d block, and aug-cc-pwCVnZ less its highest diffuse shell for the heavier p block, with core potentials from Cu on. The d block's outer cores and the heavier p block's d shells are correlated, and other cores are frozen. On 14 small reactions of ours, the local approximation was 0.014 eV (0.6% of their mean size) from canonical CCSD(T) on average, and at most 0.04 eV (3%), and bound every complex a little too weakly.", "charges_and_bond_orders": "Charges, Wiberg's bond orders (both in intrinsic atomic orbitals) and frontier levels are ωB97M-V's in SMD. Atoms are numbered by their lines in that point's own structure, and angles are in degrees.", "free_energies": "A free energy adds to each method's energy the zero-point and thermal terms of a rigid rotor and harmonic oscillator, with Grimme's free-rotor entropy for soft modes, at 1 mol/L. Each state is the lowest arrangement that was found for it, with no symmetry number or entropy of conformers, so values are for one bond. Changes of conformer and of hydrogen bonds, the moves of protons away from an intermediate's centre or within the reactants' and products' complexes, and a metal's uptake of water are all taken to be fast.", "barriers_and_rates": "The barrier is the largest rise in free energy along the path, from the separate reactants, their complex, or any intermediate that is reached before that rise's top. B3LYP-D4, with estimated thermal terms, judges which minima off the path are so reached. But where such a minimum seemed deep enough to raise the barrier, and its way in lay within about 30 kJ/mol of that top, ωB97M-V at 25 °C settles it for all methods. Every method's barrier is along the path that is lowest by ωB97M-V, which needn't be its own lowest. Rates are Eyring's, with no tunnelling or recrossing. The continuum is that of pure water at 25 °C at every temperature, which is a rough stand-in for a hot or concentrated bath, and its own entropy is counted in the energy. Bringing molecules together costs a gas's entropy here, so a barrier from the separate reactants probably grows too fast with temperature, by roughly 15 kJ/mol in 100 K, and these rates give no reliable activation energy."}, "known_errors": "These calculations missed their check against measurements, in every method. On 31 measured rates of molecules in water, ωB97M-V's barriers are 13 kJ/mol (17%) off on average, which is over a hundredfold in rate. It orders 49 of 53 clearly different pairs of molecules' rates rightly, but its differences are about as far off as the measured ones are large. Against 19 etch rates of Si, Ge and their compounds, each taken as one site's barrier, it's 27 kJ/mol (30%) off, and orders only 16 of 21 clear pairs rightly, so it doesn't predict selectivities. Its 22 activation energies are 30 kJ/mol (51%) too low on average. No molecule tested an oxidation, fluoride's attack on Si, or any bond of Si or Ge but Si–O, and nothing tested HfO₂, ZrO₂, a low-k film or any III–V compound but AlN. For bonds of Ge, ωB97M-V rightly makes SiGe slower than Si in TMAH, but with a barrier 40 kJ/mol (46%) too high. That of Ge in H₂O₂ is 57 (83%) too high, which wrongly makes it slower than Si there, though it really etches far faster. In our own tests, three new searches in place of the one, with an earlier and less thorough way of following them up, moved 102 barriers by 4 kJ/mol (6%) on average, 13 of them by over 10, and by at most 26. Converging and vibrating the structures again in a triple-zeta basis on every atom moved 21 smaller cases' barriers by 1.2 kJ/mol (1.4%) on average, and by at most 4. The forces leave out the grid's response. Adding it, on a finer grid, moved 34 structures' free energies by 0.3 kJ/mol on average (0.4% of a typical barrier), and by at most 3.", "separate_reactants": {"about": "The zero of every level is the cluster alone at 1 mol/L, and the etchant together with its waters at 1 mol/L, each in the continuum.", "cluster": {"centre": "Ge2", "centre's_charge": 0.15, "centre's_neighbours": [{"atoms": "Ge2–H7", "group": "H, which leaves", "length_ang": 1.546, "bond_order": 0.97, "charge": -0.08}, {"atoms": "Ge2–Ge1", "group": "GeH₃", "length_ang": 2.437, "bond_order": 0.99, "charge": 0.28, "angle_from_the_leaving_atom": 110}, {"atoms": "Ge2–Ge3", "group": "GeH₃", "length_ang": 2.437, "bond_order": 0.99, "charge": 0.28, "angle_from_the_leaving_atom": 110}, {"atoms": "Ge2–H8", "group": "H", "length_ang": 1.546, "bond_order": 0.97, "charge": -0.08, "angle_from_the_leaving_atom": 107}], "highest_filled_eV": -9.348, "lowest_empty_eV": 1.337}, "etchant_with_its_waters": {"molecules": "NH₃ + 3 H₂O", "highest_filled_eV": -10.594, "imaginary_modes_counted_as_real_per_cm": ["14i"]}}, "mechanism": "direct: no adduct of the new group was found to lie on the path", "lowest_path_found": [{"point": "the reactants' complex", "molecules": "Ge₃H₈ + NH₃ + 3 H₂O", "free_energy_at_25_C_kJ_per_mol": {"ωB97M-V": 27.0, "PBE0-D3(BJ)": 25.6, "r²SCAN-D4": 27.9, "LC-ωPBE-D3(BJ)": 25.2, "ωB97M-V in C-PCM": 41.5}, "energy_without_thermal_terms_by_ωB97M-V_kJ_per_mol": -26.4, "centre": "Ge2", "centre's_charge": 0.14, "centre's_neighbours": [{"atoms": "Ge2–H4", "group": "H, which leaves", "length_ang": 1.544, "bond_order": 0.96, "charge": -0.08}, {"atoms": "Ge2–Ge1", "group": "GeH₃", "length_ang": 2.437, "bond_order": 1.0, "charge": 0.27, "angle_from_the_leaving_atom": 111}, {"atoms": "Ge2–Ge3", "group": "GeH₃", "length_ang": 2.436, "bond_order": 1.0, "charge": 0.27, "angle_from_the_leaving_atom": 110}, {"atoms": "Ge2–H12", "group": "H", "length_ang": 1.546, "bond_order": 0.97, "charge": -0.07, "angle_from_the_leaving_atom": 107}], "imaginary_modes_counted_as_real_per_cm": ["21i"]}, {"point": "held point 1", "what": "No lower saddle was found for this part, in which Ge2–N5 forms and Ge2–H4 breaks. In its place this is the structure relaxed with Ge2–H4 held apart, from which DFT falls to the bonded side when it's let go.", "force_left_on_that_bond_eV_per_ang": 0.1, "free_energy_at_25_C_kJ_per_mol": {"ωB97M-V": 172.3, "PBE0-D3(BJ)": 173.1, "r²SCAN-D4": 172.4, "LC-ωPBE-D3(BJ)": 175.4, "ωB97M-V in C-PCM": 180.9}, "energy_without_thermal_terms_by_ωB97M-V_kJ_per_mol": 120.5, "centre": "Ge2", "centre's_charge": 0.42, "centre's_neighbours": [{"atoms": "Ge2–H4", "group": "H, which leaves", "length_ang": 3.107, "bond_order": 0.08, "charge": -0.69}, {"atoms": "Ge2–Ge1", "group": "GeH₃", "length_ang": 2.438, "bond_order": 0.98, "charge": 0.3, "angle_from_the_leaving_atom": 74}, {"atoms": "Ge2–Ge3", "group": "GeH₃", "length_ang": 2.439, "bond_order": 0.98, "charge": 0.3, "angle_from_the_leaving_atom": 73}, {"atoms": "Ge2–N5", "group": "NH₃", "length_ang": 2.017, "bond_order": 0.61, "charge": -0.72, "hydrogen_bonds_accepted": 0, "angle_from_the_leaving_atom": 164}, {"atoms": "Ge2–H12", "group": "H", "length_ang": 1.543, "bond_order": 0.96, "charge": -0.06, "angle_from_the_leaving_atom": 95}]}, {"point": "intermediate 1", "what": "an intermediate with the bond broken and a new group on the centre", "molecules": "Ge₃H₁₀N⁺ + H⁻ + 3 H₂O", "free_energy_at_25_C_kJ_per_mol": {"ωB97M-V": 165.5, "PBE0-D3(BJ)": 155.7, "r²SCAN-D4": 158.1, "LC-ωPBE-D3(BJ)": 164.6, "ωB97M-V in C-PCM": 188.4}, "energy_without_thermal_terms_by_ωB97M-V_kJ_per_mol": 111.5, "centre": "Ge2", "centre's_charge": 0.46, "centre's_neighbours": [{"atoms": "Ge2–H4", "group": "H, which leaves", "length_ang": 3.833, "bond_order": 0, "charge": -0.56}, {"atoms": "Ge2–Ge1", "group": "GeH₃", "length_ang": 2.438, "bond_order": 0.98, "charge": 0.3, "angle_from_the_leaving_atom": 85}, {"atoms": "Ge2–Ge3", "group": "GeH₃", "length_ang": 2.442, "bond_order": 0.98, "charge": 0.3, "angle_from_the_leaving_atom": 88}, {"atoms": "Ge2–N5", "group": "NH₃", "length_ang": 1.972, "bond_order": 0.69, "charge": -0.72, "hydrogen_bonds_accepted": 0, "angle_from_the_leaving_atom": 39}, {"atoms": "Ge2–H12", "group": "H", "length_ang": 1.542, "bond_order": 0.96, "charge": -0.06, "angle_from_the_leaving_atom": 139}], "imaginary_modes_counted_as_real_per_cm": ["60i"]}, {"point": "saddle 1", "what": "Between the two ends of its descents, H22 moves from O7 to O8 and H24 moves from O8 to H4.", "unstable_mode_per_cm": "1359i", "that_mode_mostly_changes": ["H4–H24", "O8–H24"], "free_energy_at_25_C_kJ_per_mol": {"ωB97M-V": 174.2, "PBE0-D3(BJ)": 162.6, "r²SCAN-D4": 158.8, "LC-ωPBE-D3(BJ)": 172.6, "ωB97M-V in C-PCM": 192.3}, "energy_without_thermal_terms_by_ωB97M-V_kJ_per_mol": 126.0, "centre": "Ge2", "centre's_charge": 0.46, "centre's_neighbours": [{"atoms": "Ge2–H4", "group": "H₂, which leaves", "length_ang": 3.768, "bond_order": 0, "charge": -0.47}, {"atoms": "Ge2–Ge1", "group": "GeH₃", "length_ang": 2.438, "bond_order": 0.98, "charge": 0.29, "angle_from_the_leaving_atom": 105}, {"atoms": "Ge2–Ge3", "group": "GeH₃", "length_ang": 2.438, "bond_order": 0.98, "charge": 0.29, "angle_from_the_leaving_atom": 70}, {"atoms": "Ge2–N5", "group": "NH₃", "length_ang": 1.975, "bond_order": 0.68, "charge": -0.72, "hydrogen_bonds_accepted": 0, "angle_from_the_leaving_atom": 42}, {"atoms": "Ge2–H12", "group": "H", "length_ang": 1.541, "bond_order": 0.96, "charge": -0.06, "angle_from_the_leaving_atom": 135}], "other_changing_bonds": [{"atoms": "H4–H24", "length_ang": 1.051, "bond_order": 0.49}, {"atoms": "O8–H24", "length_ang": 1.211, "bond_order": 0.43}]}, {"point": "the products' complex", "molecules": "Ge₃H₉N + H₂ + 3 H₂O", "free_energy_at_25_C_kJ_per_mol": {"ωB97M-V": 50.1, "PBE0-D3(BJ)": 51.7, "r²SCAN-D4": 48.2, "LC-ωPBE-D3(BJ)": 50.4, "ωB97M-V in C-PCM": 62.4}, "energy_without_thermal_terms_by_ωB97M-V_kJ_per_mol": 16.0, "centre": "Ge2", "centre's_charge": 0.49, "centre's_neighbours": [{"atoms": "Ge2–H4", "group": "H₂, which leaves", "length_ang": 4.159, "bond_order": 0, "charge": 0.01}, {"atoms": "Ge2–Ge1", "group": "GeH₃", "length_ang": 2.439, "bond_order": 0.97, "charge": 0.25}, {"atoms": "Ge2–Ge3", "group": "GeH₃", "length_ang": 2.443, "bond_order": 0.96, "charge": 0.25}, {"atoms": "Ge2–N5", "group": "NH₂", "length_ang": 1.895, "bond_order": 0.82, "charge": -0.91, "hydrogen_bonds_accepted": 1}, {"atoms": "Ge2–H12", "group": "H", "length_ang": 1.544, "bond_order": 0.95, "charge": -0.08}], "imaginary_modes_counted_as_real_per_cm": ["11i"]}], "barrier": {"at_25_C_kJ_per_mol": {"ωB97M-V": 174.2, "PBE0-D3(BJ)": 173.1, "r²SCAN-D4": 172.4, "LC-ωPBE-D3(BJ)": 175.4, "ωB97M-V in C-PCM": 192.3}, "range_over_the_methods_kJ_per_mol": 19.9, "that_range_as_percent_of_ωB97M-V's_barrier": 11, "by_ωB97M-V_it_runs": "from the separate reactants to saddle 1", "its_parts_by_ωB97M-V_kJ_per_mol": {"energy_in_a_vacuum": 174.4, "the_continuum": -48.4, "zero_point_energy": -7.8, "thermal_enthalpy": -2.2, "minus_T_times_entropy": 58.3}, "the_same_rise_by_the_structures'_B3LYP-D4_kJ_per_mol": 168.5}, "rates": [{"celsius": 25, "barrier_by_ωB97M-V_kJ_per_mol": 174.2, "log10_of_the_rate_per_second_with_1_mol_per_L_of_etchant": {"ωB97M-V": -17.7, "PBE0-D3(BJ)": -17.5, "r²SCAN-D4": -17.4, "LC-ωPBE-D3(BJ)": -17.9, "ωB97M-V in C-PCM": -20.9}, "log10_of_the_dilute_rate_constant_from_the_separate_reactants_by_ωB97M-V_L_per_mol_s": -17.7}, {"celsius": 80, "barrier_by_ωB97M-V_kJ_per_mol": 185.1, "log10_of_the_rate_per_second_with_1_mol_per_L_of_etchant": {"ωB97M-V": -14.5, "PBE0-D3(BJ)": -14.2, "r²SCAN-D4": -14.1, "LC-ωPBE-D3(BJ)": -14.6, "ωB97M-V in C-PCM": -17.2}}], "another_path": {"mechanism": "direct: no adduct of the new group was found to lie on the path", "points": ["the reactants' complex", {"point": "saddle 2", "what": "Between the two ends of its descents, Ge2–N5 forms, Ge2–H4 breaks and H22 moves from O7 to H4.", "unstable_mode_per_cm": "483i", "that_mode_mostly_changes": ["O7–H22", "Ge2–H4"], "free_energy_at_25_C_kJ_per_mol": {"ωB97M-V": 177.6, "PBE0-D3(BJ)": 165.1, "r²SCAN-D4": 159.7, "LC-ωPBE-D3(BJ)": 175.1, "ωB97M-V in C-PCM": 195.5}, "energy_without_thermal_terms_by_ωB97M-V_kJ_per_mol": 123.1, "centre": "Ge2", "centre's_charge": 0.39, "centre's_neighbours": [{"atoms": "Ge2–H4", "group": "H₂, which leaves", "length_ang": 2.112, "bond_order": 0.2, "charge": -0.22}, {"atoms": "Ge2–Ge1", "group": "GeH₃", "length_ang": 2.438, "bond_order": 0.97, "charge": 0.3, "angle_from_the_leaving_atom": 88}, {"atoms": "Ge2–Ge3", "group": "GeH₃", "length_ang": 2.437, "bond_order": 0.97, "charge": 0.3, "angle_from_the_leaving_atom": 86}, {"atoms": "Ge2–N5", "group": "NH₃", "length_ang": 2.12, "bond_order": 0.49, "charge": -0.73, "hydrogen_bonds_accepted": 0, "angle_from_the_leaving_atom": 173}, {"atoms": "Ge2–H12", "group": "H", "length_ang": 1.538, "bond_order": 0.95, "charge": -0.06, "angle_from_the_leaving_atom": 81}], "other_changing_bonds": [{"atoms": "H4–H22", "length_ang": 0.913, "bond_order": 0.6}, {"atoms": "O7–H22", "length_ang": 1.411, "bond_order": 0.28}]}, "the products' complex"], "barrier_at_25_C_kJ_per_mol": {"ωB97M-V": 177.6, "PBE0-D3(BJ)": 165.1, "r²SCAN-D4": 159.7, "LC-ωPBE-D3(BJ)": 175.1, "ωB97M-V in C-PCM": 195.5}}, "net_reaction": {"about": "That bond's reaction with the neutral reagent, between separate molecules in the continuum with no explicit water, each at 1 mol/L but for water, which is pure. Against eight measured equilibria, ωB97M-V's net reactions are 28 kJ/mol (109%) too favourable for the four in which HF replaces a borate's OH, and 6 (47%) off on average for the rest.", "smiles": "N + [GeH3][GeH2][GeH3] >> [H][H] + [NH2][GeH]([GeH3])[GeH3]", "free_energy_at_25_C_kJ_per_mol": {"ωB97M-V": 34.4, "PBE0-D3(BJ)": 36.5, "r²SCAN-D4": 30.6, "LC-ωPBE-D3(BJ)": 36.0, "CCSD(T)": 34.3, "ωB97M-V in C-PCM": 32.9}, "energy_without_thermal_terms_by_ωB97M-V_kJ_per_mol": 38.1}, "starts_in_the_search": 10511, "series": ["Ge–H, with H or GeH₃ on the centre, in which what changes is the number of GeH₃ groups on the centre", "MH–H with two M′H₃ groups, in which what changes is the elements M and M′", "GeH(GeH₃)₂–H with each etchant"], "structures_ang": {"the separate cluster": ["Ge 0.078 -1.775 1.013", "Ge -0.942 0.286 0.205", "Ge 0.616 1.564 -1.163", "H 1.325 -1.458 1.865", "H -0.905 -2.591 1.881", "H 0.518 -2.656 -0.175", "H -2.202 -0.053 -0.624", "H -1.400 1.145 1.406", "H -0.028 2.865 -1.689", "H 1.074 0.728 -2.376", "H 1.867 1.945 -0.344"], "the reactants' complex": ["Ge 1.256 -1.672 -1.009", "Ge 1.580 0.718 -0.666", "Ge 0.598 2.004 -2.487", "H 0.969 1.161 0.681", "N 0.355 -1.059 2.842", "O -1.806 -1.817 1.364", "O -2.252 0.124 -0.486", "O -1.687 2.602 0.580", "H 1.546 -2.481 0.272", "H -0.187 -1.973 -1.459", "H 2.211 -2.171 -2.116", "H 3.095 1.017 -0.590", "H -0.842 1.534 -2.775", "H 0.559 3.512 -2.161", "H 1.426 1.811 -3.775", "H 1.046 -1.807 2.946", "H -1.604 -0.013 -1.194", "H -1.877 1.706 0.207", "H 0.829 -0.284 2.372", "H -1.549 -2.636 0.914", "H -2.069 -0.599 0.170", "H 0.125 -0.739 3.786", "H -0.722 2.620 0.663", "H -1.000 -1.559 1.918"], "held point 1": ["Ge 1.653 -1.450 -0.552", "Ge -0.451 -1.424 0.679", "Ge -2.343 0.092 0.415", "H -1.237 -1.494 -2.325", "N 0.218 -0.872 2.501", "O 0.597 2.319 -0.987", "O 1.224 1.652 1.610", "O -0.522 0.756 -2.940", "H 1.710 -2.723 -1.414", "H 1.837 -0.210 -1.433", "H 2.787 -1.503 0.498", "H -0.931 -2.858 0.989", "H -2.644 0.691 1.808", "H -2.063 1.227 -0.575", "H -3.560 -0.726 -0.050", "H -0.530 -0.817 3.199", "H 0.941 -1.505 2.861", "H 0.636 0.074 2.381", "H 0.016 3.094 -0.967", "H 0.191 1.717 -1.665", "H 2.191 1.711 1.631", "H 0.981 1.829 0.668", "H 0.113 0.615 -3.660", "H -0.815 -0.195 -2.672"], "intermediate 1": ["Ge -1.040 -0.948 1.813", "Ge 1.174 -0.106 1.239", "Ge 1.668 2.243 1.689", "H -0.470 0.984 -2.049", "N 1.345 -0.325 -0.714", "O -1.812 -1.081 -2.090", "O -1.399 2.522 -0.326", "O 0.119 -2.890 -1.397", "H -2.132 -0.106 1.133", "H -1.192 -0.840 3.342", "H -1.182 -2.421 1.390", "H 2.290 -1.047 1.736", "H 1.988 2.957 0.364", "H 0.461 2.913 2.365", "H 2.889 2.327 2.625", "H 2.287 -0.082 -1.041", "H 0.643 0.275 -1.246", "H 1.141 -1.307 -0.981", "H -1.290 -0.208 -2.102", "H -2.164 -1.170 -2.989", "H -1.519 1.962 0.457", "H -1.028 1.891 -1.018", "H -0.141 -3.235 -0.529", "H -0.635 -2.307 -1.670"], "saddle 1": ["Ge 0.138 2.356 0.209", "Ge 1.427 0.430 0.968", "Ge 3.105 -0.414 -0.587", "H 0.049 -2.485 -0.982", "N 0.184 -1.076 1.260", "O -2.485 -0.163 1.730", "O -2.823 0.295 -0.920", "O -0.695 -0.684 -2.129", "H -0.195 2.220 -1.285", "H 1.029 3.597 0.419", "H -1.155 2.511 1.027", "H 1.982 0.632 2.391", "H 4.348 0.491 -0.491", "H 2.555 -0.373 -2.023", "H 3.491 -1.858 -0.220", "H 0.103 -1.662 0.389", "H 0.530 -1.687 2.008", "H -0.776 -0.759 1.519", "H -3.085 -0.884 1.972", "H -2.662 0.009 0.767", "H -2.807 1.252 -1.073", "H -1.998 -0.058 -1.387", "H 0.026 -0.040 -2.041", "H -0.287 -1.649 -1.523"], "the products' complex": ["Ge 0.378 0.468 1.879", "Ge 0.286 -1.405 0.319", "Ge -1.632 -2.836 0.811", "H 4.158 0.088 0.030", "N 0.182 -0.727 -1.448", "O -0.660 2.909 -0.770", "O 1.534 1.607 -1.758", "O -2.585 0.901 -0.791", "H -1.002 1.145 1.994", "H 0.764 -0.062 3.277", "H 1.412 1.532 1.460", "H 1.606 -2.207 0.348", "H -1.766 -3.975 -0.223", "H -1.522 -3.465 2.217", "H -2.926 -1.994 0.765", "H 3.412 -0.028 0.133", "H 0.380 -1.465 -2.128", "H -0.768 -0.393 -1.637", "H 0.180 2.496 -1.097", "H -0.477 3.145 0.152", "H 1.107 0.694 -1.658", "H 2.277 1.601 -1.135", "H -1.894 1.604 -0.744", "H -2.444 0.366 0.005"], "saddle 2": ["Ge -1.847 -1.363 -0.996", "Ge -1.260 0.106 0.858", "Ge 1.016 0.246 1.720", "H -0.637 1.523 -0.579", "N -2.035 -1.145 2.384", "O 3.028 2.598 -0.731", "O 1.175 1.180 -1.994", "O 1.902 -1.344 -2.294", "H -3.216 -2.012 -0.709", "H -1.909 -0.580 -2.317", "H -0.789 -2.478 -1.106", "H -2.229 1.251 1.199", "H 1.980 -0.424 0.729", "H 1.092 -0.479 3.079", "H 1.412 1.722 1.905", "H -1.565 -2.056 2.411", "H -3.036 -1.322 2.252", "H -1.920 -0.717 3.309", "H 2.325 2.071 -1.223", "H 2.779 2.515 0.201", "H 0.897 1.593 -2.825", "H 0.068 1.375 -1.140", "H 1.598 -0.389 -2.190", "H 1.171 -1.873 -1.943"]}, "run_times": ["search by a learned potential (OrbMol-v2) plus a model of solvation (24 atoms): 821 s on 32 vCPUs (AMD EPYC).", "convergence of saddles, with the descents to their ends, by B3LYP-D4 in C-PCM water, in PySCF, 3 runs (24 atoms): 606 to 727 s each on 8 vCPUs (AMD EPYC).", "relaxation of the lowest candidates by B3LYP-D4 in C-PCM water, in PySCF, 3 runs (24 atoms): 411 to 746 s each on 8 vCPUs (AMD EPYC, Intel Xeon).", "vibrations by B3LYP-D4 in C-PCM water, in PySCF, 7 runs (13 to 24 atoms): 180 to 1,030 s each on 16 vCPUs (AMD EPYC, Intel Xeon).", "def2-TZVPD single points in PySCF, in four functionals in SMD water, and in ωB97M-V also in C-PCM and a vacuum, 11 runs (2 to 24 atoms): 5 to 822 s each on 4 vCPUs (AMD EPYC, Intel Xeon).", "search by a learned potential (OrbMol-v2) plus a model of solvation, 3 runs (11 to 13 atoms): 16 to 248 s each on 16 vCPUs (AMD EPYC, Intel Xeon).", "relaxation of the lowest candidates by B3LYP-D4 in C-PCM water, in PySCF, 5 runs (2 to 13 atoms): 12 to 99 s each on 4 vCPUs (AMD EPYC, Intel Xeon).", "vibrations by B3LYP-D4 in C-PCM water, in PySCF, 4 runs (2 to 13 atoms): 4 to 227 s each on 4 vCPUs (AMD EPYC).", "search by a learned potential (OrbMol-v2) plus a model of solvation, 2 runs (2 to 4 atoms): 13 to 14 s each on 4 vCPUs (AMD EPYC)."]}